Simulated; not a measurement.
{"material": "amorphous Al₂Mg₂O₅ on Ga₂AsP", "family": "amorphous insulators on silicon, germanium and other cubic channels", "design": {"channel": "Ga2AsP", "host": "Al", "guest": "Mg", "share": 0.5, "nitrogen": 0}, "what": "one periodic stack of amorphous Al₂Mg₂O₅ and Ga₂AsP(001), with two interfaces", "formula": "Al34Ga48Mg34As20O97P20", "method": "A stack is periodic, with two abrupt interfaces on Ga₂AsP(001), and has no native oxide, interlayer, hydrogen or fixed charge. Both of the channel's faces end in Ga. The insulator has just enough extra anions to take the electrons of the faces' cut bonds. The channel is an unstrained, ordered cell of eight atoms, and not a random alloy. The insulator was melted and quenched between the faces by the learned potential PET-MAD, with every mass set to 25 u, under restraints that keep the channel whole, its back bonds free of anions, the anions apart and the film unpolarised. Then r²SCAN relaxed it for up to about eight steps at one k-point, with the channel's inner planes held, and lined up the two sides by the potentials at their atoms. The insulator's edges are medians over 6 cells of the glass alone, which PET-MAD quenched and r²SCAN relaxed. They are from PBE0 with 1/ε∞ of exact exchange, in one snapshot of PET-MAD's zero-point and 300 K vibrations. The channel's edges are HSE06's at r²SCAN's lattice, with the valence edge raised as spin–orbit coupling raises r²SCAN's. The code is our DFT code, but for the channel's lattice and spin–orbit shift and the glass's ε∞, which are VASP's.", "check_against_measurements": {"summary": "This method failed its check, against internal photoemission from one group on 12 channels and photoemission from seven groups on silicon. Between channels, a change in the insulator's conduction edge over the channel's valence edge was 0.68 eV off (root mean square), where 0.5 was allowed and predicting no change gives 0.70. A change of insulator was 0.69 eV off for electrons, against 0.64, and 0.87 for holes, against 0.92. Without silica, both were about twice as far off as predicting no change. Against internal photoemission, the conduction edges of insulators other than silica lay 0.5 eV too low on silicon, on average, and 0.5 eV too high on germanium. Barriers for holes were 0.7 eV too high on average, and Al₂O₃'s and HfO₂'s on silicon 0.9 to 2.3 eV too high. Nine of the alloy channels weren't compared, SiGe among them. The channel's gap, which the barrier for electrons subtracts, is unchecked, as are the density, the permittivity and the bonds.", "properties": {}}, "caveats": ["The potential feels no long-range field, and it sets where the ions near the interface end up, and so the interface's dipole. Melting eight pairs again in r²SCAN moved their mean barriers by up to 0.7 eV, and the standard errors leave that out.", "A stack has a gap if r²SCAN gives it over 0.3 eV at its one k-point. The others are averaged in, and the mean is unsound if they are the majority.", "By our own rule, a cell is partly crystallised if its cations' strongest Bragg peak is over half a perfect crystal's. Glassy ones have 0.15 to 0.4 of it, and some lie between.", "The hybrid's gaps of these glasses can miss those of real films by about 2 eV either way. Silica's is 9.9 eV against a measured 8.9 (Afanas'ev and Stesmans, 2000)."], "this_stack": {"electron_barrier_ev": 1.483, "hole_barrier_ev": 3.295, "r2scan_gap_at_one_k_point_ev": 1.786}, "mean_of_all_stacks": {"electron_barrier_ev": 1.411, "hole_barrier_ev": 3.367, "percent_with_a_gap": 100.0}, "partly_crystallised": false, "strongest_bragg_peak_of_the_cations": 0.192, "mean_atom_of_the_channel_faces": {"bonds_to_insulator_anions": 2.0, "bonds_to_insulator_cations": 0.312, "bonds_along_the_face": 0.0, "share_with_under_four_bonds": 0.062}, "largest_force_left_ev_angstrom": 0.545, "quench_ps": 14.1, "structure_from_learned_potential": {"lattice_angstrom": [[11.115, 0.0, 0.0], [0.0, 11.115, 0.0], [0.0, 0.0, 31.502]], "sites_fractional": [["Ga", 0.9871, 0.9769, 0.4298], ["Ga", 0.2741, 0.2858, 0.4279], ["Ga", 0.992, 0.5086, 0.454], ["Ga", 0.2577, 0.7795, 0.4437], ["Ga", 0.5492, 0.0357, 0.4452], ["Ga", 0.7778, 0.2411, 0.4395], ["Ga", 0.4962, 0.4713, 0.4455], ["Ga", 0.7581, 0.7765, 0.438], ["P", 0.1124, 0.3847, 0.3992], ["As", 0.3854, 0.1231, 0.3993], ["P", 0.1359, 0.8752, 0.3929], ["As", 0.3788, 0.6247, 0.4035], ["P", 0.6402, 0.3761, 0.4009], ["As", 0.884, 0.124, 0.3898], ["P", 0.6237, 0.8861, 0.3973], ["As", 0.8803, 0.6279, 0.3995], ["Ga", 0.0117, 0.2561, 0.3507], ["Ga", 0.2523, 0.0059, 0.3519], ["Ga", 0.0092, 0.7486, 0.3525], ["Ga", 0.2486, 0.5068, 0.3549], ["Ga", 0.5114, 0.2537, 0.3541], ["Ga", 0.7433, 0.9998, 0.3508], ["Ga", 0.5015, 0.7495, 0.3553], ["Ga", 0.7497, 0.5031, 0.3541], ["P", 0.125, 0.125, 0.3087], ["As", 0.375, 0.375, 0.3087], ["P", 0.125, 0.625, 0.3087], ["As", 0.375, 0.875, 0.3087], ["P", 0.625, 0.125, 0.3087], ["As", 0.875, 0.375, 0.3087], ["P", 0.625, 0.625, 0.3087], ["As", 0.875, 0.875, 0.3087], ["Ga", 0.0044, 0.0, 0.2646], ["Ga", 0.2456, 0.25, 0.2646], ["Ga", 0.0044, 0.5, 0.2646], ["Ga", 0.2456, 0.75, 0.2646], ["Ga", 0.5044, 0.0, 0.2646], ["Ga", 0.7456, 0.25, 0.2646], ["Ga", 0.5044, 0.5, 0.2646], ["Ga", 0.7456, 0.75, 0.2646], ["P", 0.125, 0.375, 0.2205], ["As", 0.375, 0.125, 0.2205], ["P", 0.125, 0.875, 0.2205], ["As", 0.375, 0.625, 0.2205], ["P", 0.625, 0.375, 0.2205], ["As", 0.875, 0.125, 0.2205], ["P", 0.625, 0.875, 0.2205], ["As", 0.875, 0.625, 0.2205], ["Ga", 0.0044, 0.25, 0.1764], ["Ga", 0.2456, 0.0, 0.1764], ["Ga", 0.0044, 0.75, 0.1764], ["Ga", 0.2456, 0.5, 0.1764], ["Ga", 0.5044, 0.25, 0.1764], ["Ga", 0.7456, 0.0, 0.1764], ["Ga", 0.5044, 0.75, 0.1764], ["Ga", 0.7456, 0.5, 0.1764], ["P", 0.125, 0.125, 0.1323], ["As", 0.375, 0.375, 0.1323], ["P", 0.125, 0.625, 0.1323], ["As", 0.375, 0.875, 0.1323], ["P", 0.625, 0.125, 0.1323], ["As", 0.875, 0.375, 0.1323], ["P", 0.625, 0.625, 0.1323], ["As", 0.875, 0.875, 0.1323], ["Ga", 0.0074, 0.9993, 0.0869], ["Ga", 0.2515, 0.2515, 0.0861], ["Ga", 0.0055, 0.5024, 0.0911], ["Ga", 0.2505, 0.7462, 0.0866], ["Ga", 0.5003, 0.0072, 0.0868], ["Ga", 0.7475, 0.245, 0.087], ["Ga", 0.5041, 0.4983, 0.0847], ["Ga", 0.745, 0.7488, 0.0909], ["P", 0.1299, 0.391, 0.0467], ["As", 0.378, 0.131, 0.0366], ["P", 0.1312, 0.8732, 0.0422], ["As", 0.3782, 0.6315, 0.0354], ["P", 0.6256, 0.3645, 0.0413], ["As", 0.88, 0.12, 0.0403], ["P", 0.6334, 0.8774, 0.0482], ["As", 0.8781, 0.6288, 0.0489], ["Ga", 0.0021, 0.2742, 0.0052], ["Ga", 0.2663, 0.9786, 0.9945], ["Ga", 0.9947, 0.756, 0.0015], ["Ga", 0.2086, 0.5331, 0.9961], ["Ga", 0.5389, 0.215, 0.9845], ["Ga", 0.7666, 0.9663, 0.9984], ["Ga", 0.5093, 0.783, 0.9985], ["Ga", 0.7787, 0.4761, 0.0084], ["O", 0.3332, 0.5996, 0.5365], ["Mg", 0.0912, 0.0608, 0.6506], ["O", 0.361, 0.3793, 0.4628], ["O", 0.7611, 0.558, 0.9537], ["Mg", 0.8824, 0.1762, 0.7774], ["Mg", 0.3705, 0.39, 0.8307], ["O", 0.6538, 0.881, 0.7063], ["O", 0.17, 0.1383, 0.703], ["O", 0.0311, 0.8104, 0.6224], ["O", 0.1929, 0.4034, 0.8128], ["Mg", 0.2214, 0.2868, 0.6555], ["O", 0.6914, 0.7139, 0.486], ["O", 0.7112, 0.5052, 0.6518], ["Mg", 0.6134, 0.1579, 0.5246], ["Al", 0.5174, 0.9768, 0.9381], ["O", 0.7132, 0.6243, 0.7343], ["O", 0.3108, 0.5715, 0.8517], ["O", 0.1339, 0.2289, 0.5211], ["O", 0.9792, 0.3282, 0.7723], ["Mg", 0.0052, 0.8463, 0.5023], ["O", 0.1031, 0.1778, 0.8758], ["Al", 0.4079, 0.9272, 0.5204], ["O", 0.5612, 0.6693, 0.8492], ["O", 0.7876, 0.482, 0.7992], ["Al", 0.1815, 0.5622, 0.8149], ["Al", 0.9407, 0.1525, 0.866], ["O", 0.4355, 0.3898, 0.8901], ["O", 0.5371, 0.497, 0.5028], ["O", 0.9193, 0.5893, 0.6231], ["Mg", 0.3129, 0.7629, 0.7392], ["Mg", 0.7272, 0.614, 0.8428], ["Mg", 0.5036, 0.7338, 0.9047], ["O", 0.3106, 0.0016, 0.5562], ["Mg", 0.6284, 0.9868, 0.7582], ["Mg", 0.8323, 0.6022, 0.684], ["O", 0.8667, 0.2826, 0.8461], ["Mg", 0.7282, 0.1733, 0.9212], ["O", 0.6533, 0.0537, 0.9627], ["O", 0.7216, 0.3269, 0.5372], ["Mg", 0.1527, 0.3098, 0.7622], ["O", 0.8816, 0.3273, 0.6389], ["Mg", 0.3559, 0.9015, 0.6051], ["O", 0.4827, 0.2766, 0.5428], ["Mg", 0.5285, 0.6738, 0.5239], ["Mg", 0.9592, 0.2047, 0.604], ["Al", 0.1695, 0.7908, 0.6481], ["Mg", 0.2498, 0.161, 0.5669], ["O", 0.3872, 0.7958, 0.8049], ["Al", 0.4313, 0.6453, 0.8201], ["O", 0.9084, 0.2702, 0.4832], ["O", 0.869, 0.8447, 0.9732], ["Mg", 0.0606, 0.0833, 0.9348], ["Al", 0.1196, 0.3771, 0.5391], ["O", 0.5531, 0.7039, 0.6336], ["Al", 0.1217, 0.0543, 0.7487], ["O", 0.1957, 0.6743, 0.7763], ["O", 0.483, 0.8235, 0.5538], ["O", 0.5457, 0.466, 0.5919], ["O", 0.4144, 0.9099, 0.9762], ["O", 0.8845, 0.773, 0.7033], ["O", 0.3593, 0.2081, 0.8508], ["O", 0.7614, 0.8669, 0.7791], ["O", 0.3958, 0.8351, 0.6877], ["Al", 0.3826, 0.4874, 0.733], ["O", 0.3907, 0.2353, 0.6456], ["O", 0.4613, 0.9101, 0.8888], ["O", 0.1222, 0.7576, 0.8711], ["Mg", 0.1538, 0.3308, 0.9193], ["O", 0.9142, 0.1065, 0.5534], ["Mg", 0.1598, 0.6168, 0.91], ["Al", 0.9844, 0.717, 0.8464], ["Mg", 0.1865, 0.8365, 0.8094], ["O", 0.1504, 0.6882, 0.691], ["O", 0.7097, 0.4629, 0.8778], ["Al", 0.4736, 0.2341, 0.8908], ["Al", 0.5871, 0.396, 0.5455], ["O", 0.2171, 0.9418, 0.6493], ["O", 0.1138, 0.4891, 0.497], ["O", 0.051, 0.4579, 0.8967], ["O", 0.9163, 0.0491, 0.827], ["Al", 0.5238, 0.9256, 0.6814], ["O", 0.1411, 0.7372, 0.4853], ["Al", 0.8601, 0.3746, 0.5236], ["Al", 0.6059, 0.1635, 0.8141], ["O", 0.0443, 0.0174, 0.4832], ["O", 0.5075, 0.0319, 0.5001], ["O", 0.0723, 0.6296, 0.9682], ["Mg", 0.6101, 0.8472, 0.5959], ["Al", 0.1827, 0.6228, 0.5196], ["Al", 0.8847, 0.4442, 0.7544], ["O", 0.1717, 0.1504, 0.7893], ["Mg", 0.4777, 0.3932, 0.644], ["Mg", 0.3726, 0.4143, 0.5242], ["O", 0.8641, 0.5166, 0.4985], ["O", 0.4566, 0.1365, 0.9354], ["O", 0.1326, 0.1919, 0.6125], ["Al", 0.9891, 0.6931, 0.5894], ["O", 0.5233, 0.5684, 0.9341], ["Al", 0.0, 0.1475, 0.5093], ["Mg", 0.5011, 0.2187, 0.6986], ["O", 0.607, 0.8129, 0.9475], ["Al", 0.8998, 0.9366, 0.7893], ["O", 0.6743, 0.0933, 0.5775], ["O", 0.1061, 0.2255, 0.9645], ["Al", 0.7321, 0.3672, 0.8352], ["Mg", 0.0323, 0.7179, 0.7422], ["Mg", 0.6331, 0.4595, 0.7523], ["Al", 0.9732, 0.4432, 0.6207], ["Al", 0.2783, 0.569, 0.5925], ["Mg", 0.0092, 0.402, 0.8373], ["Al", 0.6414, 0.4676, 0.9274], ["O", 0.9243, 0.7311, 0.54], ["O", 0.109, 0.4391, 0.6493], ["O", 0.2936, 0.7299, 0.6186], ["O", 0.9159, 0.0516, 0.6348], ["O", 0.6682, 0.1453, 0.4639], ["Al", 0.8118, 0.0271, 0.5894], ["Mg", 0.544, 0.1458, 0.6152], ["Al", 0.7944, 0.6526, 0.5225], ["O", 0.6184, 0.1831, 0.8704], ["Mg", 0.2573, 0.8561, 0.9027], ["O", 0.3726, 0.8493, 0.4738], ["Al", 0.7458, 0.7766, 0.7333], ["O", 0.1247, 0.6179, 0.5725], ["Mg", 0.3067, 0.0014, 0.6999], ["O", 0.2321, 0.4305, 0.7226], ["O", 0.1857, 0.967, 0.944], ["O", 0.6254, 0.2594, 0.6552], ["Al", 0.127, 0.5278, 0.6954], ["O", 0.7801, 0.877, 0.6023], ["O", 0.7159, 0.1287, 0.7762], ["O", 0.8926, 0.1149, 0.9165], ["O", 0.2563, 0.4703, 0.9431], ["O", 0.2084, 0.92, 0.7485], ["O", 0.602, 0.3241, 0.8051], ["O", 0.0228, 0.5762, 0.823], ["O", 0.8951, 0.382, 0.981], ["O", 0.5167, 0.0303, 0.8066], ["O", 0.9808, 0.5418, 0.7229], ["Mg", 0.7723, 0.7402, 0.9343], ["O", 0.8888, 0.8634, 0.4558], ["Al", 0.3815, 0.5301, 0.9131], ["O", 0.511, 0.9702, 0.6285], ["O", 0.9659, 0.0295, 0.7482], ["O", 0.9975, 0.8129, 0.7993], ["Al", 0.4107, 0.678, 0.6595], ["O", 0.8498, 0.7067, 0.8761], ["O", 0.976, 0.3814, 0.565], ["Al", 0.7461, 0.3539, 0.6664], ["O", 0.7758, 0.3792, 0.7209], ["O", 0.4359, 0.5144, 0.7861], ["Al", 0.4224, 0.9334, 0.8344], ["Mg", 0.8845, 0.8791, 0.6525], ["O", 0.4799, 0.051, 0.7136], ["O", 0.6276, 0.313, 0.9449], ["O", 0.6898, 0.6346, 0.5631], ["Mg", 0.9316, 0.5022, 0.9377], ["Al", 0.6354, 0.5824, 0.6122], ["O", 0.247, 0.407, 0.5687], ["O", 0.2638, 0.9706, 0.8449], ["O", 0.493, 0.3898, 0.7137], ["O", 0.3996, 0.6287, 0.7128], ["O", 0.3292, 0.6923, 0.9188], ["Al", 0.2249, 0.128, 0.8411], ["O", 0.3594, 0.5274, 0.6388]]}, "structure_after_r2scan": {"lattice_angstrom": [[11.115, 0.0, 0.0], [0.0, 11.115, 0.0], [0.0, 0.0, 31.502]], "sites_fractional": [["Ga", 0.9787, 0.9739, 0.4306], ["Ga", 0.2648, 0.2824, 0.4295], ["Ga", 0.9835, 0.5062, 0.4548], ["Ga", 0.2468, 0.7712, 0.4444], ["Ga", 0.5368, 0.0317, 0.4461], ["Ga", 0.7649, 0.2362, 0.4402], ["Ga", 0.4839, 0.4669, 0.4472], ["Ga", 0.7484, 0.7725, 0.4377], ["P", 0.1064, 0.3831, 0.3995], ["As", 0.3789, 0.1229, 0.3995], ["P", 0.1302, 0.8742, 0.3937], ["As", 0.3723, 0.6213, 0.4039], ["P", 0.6324, 0.3743, 0.4021], ["As", 0.8779, 0.1233, 0.3908], ["P", 0.6162, 0.8852, 0.3973], ["As", 0.8749, 0.6254, 0.4], ["Ga", 0.0081, 0.2529, 0.3511], ["Ga", 0.2487, 0.0033, 0.3521], ["Ga", 0.0055, 0.7459, 0.353], ["Ga", 0.2447, 0.5035, 0.3549], ["Ga", 0.5084, 0.2516, 0.3543], ["Ga", 0.7403, 0.9974, 0.3512], ["Ga", 0.4983, 0.7465, 0.3554], ["Ga", 0.746, 0.4998, 0.3545], ["P", 0.125, 0.125, 0.3087], ["As", 0.375, 0.375, 0.3087], ["P", 0.125, 0.625, 0.3087], ["As", 0.375, 0.875, 0.3087], ["P", 0.625, 0.125, 0.3087], ["As", 0.875, 0.375, 0.3087], ["P", 0.625, 0.625, 0.3087], ["As", 0.875, 0.875, 0.3087], ["Ga", 0.0044, 0.0, 0.2646], ["Ga", 0.2456, 0.25, 0.2646], ["Ga", 0.0044, 0.5, 0.2646], ["Ga", 0.2456, 0.75, 0.2646], ["Ga", 0.5044, 0.0, 0.2646], ["Ga", 0.7456, 0.25, 0.2646], ["Ga", 0.5044, 0.5, 0.2646], ["Ga", 0.7456, 0.75, 0.2646], ["P", 0.125, 0.375, 0.2205], ["As", 0.375, 0.125, 0.2205], ["P", 0.125, 0.875, 0.2205], ["As", 0.375, 0.625, 0.2205], ["P", 0.625, 0.375, 0.2205], ["As", 0.875, 0.125, 0.2205], ["P", 0.625, 0.875, 0.2205], ["As", 0.875, 0.625, 0.2205], ["Ga", 0.0044, 0.25, 0.1764], ["Ga", 0.2456, 0.0, 0.1764], ["Ga", 0.0044, 0.75, 0.1764], ["Ga", 0.2456, 0.5, 0.1764], ["Ga", 0.5044, 0.25, 0.1764], ["Ga", 0.7456, 0.0, 0.1764], ["Ga", 0.5044, 0.75, 0.1764], ["Ga", 0.7456, 0.5, 0.1764], ["P", 0.125, 0.125, 0.1323], ["As", 0.375, 0.375, 0.1323], ["P", 0.125, 0.625, 0.1323], ["As", 0.375, 0.875, 0.1323], ["P", 0.625, 0.125, 0.1323], ["As", 0.875, 0.375, 0.1323], ["P", 0.625, 0.625, 0.1323], ["As", 0.875, 0.875, 0.1323], ["Ga", 0.0049, 0.0017, 0.0874], ["Ga", 0.2462, 0.2538, 0.086], ["Ga", 0.0024, 0.5047, 0.0904], ["Ga", 0.2492, 0.7452, 0.0867], ["Ga", 0.4995, 0.0063, 0.0874], ["Ga", 0.7455, 0.2449, 0.087], ["Ga", 0.5042, 0.497, 0.085], ["Ga", 0.7457, 0.7462, 0.0906], ["P", 0.1219, 0.3895, 0.0457], ["As", 0.3689, 0.1249, 0.0386], ["P", 0.1237, 0.8715, 0.0447], ["As", 0.3747, 0.6251, 0.0363], ["P", 0.6196, 0.3602, 0.0425], ["As", 0.8733, 0.1172, 0.0402], ["P", 0.6281, 0.873, 0.0495], ["As", 0.8688, 0.6208, 0.0466], ["Ga", 0.9875, 0.2768, 0.0041], ["Ga", 0.2564, 0.9713, 0.9963], ["Ga", 0.9896, 0.754, 0.0031], ["Ga", 0.2029, 0.5333, 0.9961], ["Ga", 0.5251, 0.2048, 0.988], ["Ga", 0.7584, 0.9591, 0.9988], ["Ga", 0.5029, 0.776, 0.0004], ["Ga", 0.7644, 0.4696, 0.0043], ["O", 0.3141, 0.5914, 0.5389], ["Mg", 0.0752, 0.0686, 0.6568], ["O", 0.3497, 0.3747, 0.4652], ["O", 0.7277, 0.5459, 0.9526], ["Mg", 0.863, 0.1614, 0.7814], ["Mg", 0.3748, 0.3739, 0.8311], ["O", 0.6322, 0.8817, 0.7076], ["O", 0.148, 0.125, 0.7114], ["O", 0.012, 0.8029, 0.6242], ["O", 0.1836, 0.3827, 0.8118], ["Mg", 0.2162, 0.3162, 0.6404], ["O", 0.6793, 0.7097, 0.4854], ["O", 0.6854, 0.5003, 0.6533], ["Mg", 0.599, 0.1525, 0.5252], ["Al", 0.5031, 0.9699, 0.9405], ["O", 0.6906, 0.6244, 0.7349], ["O", 0.2996, 0.5485, 0.8528], ["O", 0.1149, 0.2214, 0.5232], ["O", 0.9604, 0.3141, 0.7728], ["Mg", 0.9917, 0.8396, 0.5021], ["O", 0.0807, 0.1676, 0.8786], ["Al", 0.3937, 0.9191, 0.5216], ["O", 0.5432, 0.6513, 0.8526], ["O", 0.7606, 0.4664, 0.7991], ["Al", 0.169, 0.5403, 0.8146], ["Al", 0.92, 0.1385, 0.8693], ["O", 0.4454, 0.3843, 0.894], ["O", 0.5235, 0.494, 0.5041], ["O", 0.8927, 0.5864, 0.6226], ["Mg", 0.2907, 0.7513, 0.7402], ["Mg", 0.707, 0.5986, 0.8435], ["Mg", 0.4856, 0.7285, 0.9073], ["O", 0.2902, 0.9872, 0.557], ["Mg", 0.6068, 0.9842, 0.7601], ["Mg", 0.8096, 0.5975, 0.6856], ["O", 0.847, 0.2676, 0.8467], ["Mg", 0.7102, 0.1627, 0.925], ["O", 0.6373, 0.0464, 0.9664], ["O", 0.7088, 0.3236, 0.5381], ["Mg", 0.1369, 0.2876, 0.7599], ["O", 0.8625, 0.3255, 0.6396], ["Mg", 0.336, 0.8961, 0.6075], ["O", 0.4727, 0.2718, 0.5448], ["Mg", 0.5187, 0.6729, 0.5234], ["Mg", 0.9401, 0.2005, 0.6055], ["Al", 0.1487, 0.7872, 0.6505], ["Mg", 0.2172, 0.1388, 0.5676], ["O", 0.3687, 0.7842, 0.8098], ["Al", 0.4149, 0.6335, 0.8219], ["O", 0.8934, 0.2637, 0.4841], ["O", 0.859, 0.8365, 0.974], ["Mg", 0.0444, 0.0769, 0.9386], ["Al", 0.1036, 0.3697, 0.5411], ["O", 0.5339, 0.6998, 0.6341], ["Al", 0.0994, 0.0368, 0.7549], ["O", 0.1822, 0.6595, 0.779], ["O", 0.4717, 0.8189, 0.5549], ["O", 0.5276, 0.4648, 0.5916], ["O", 0.4036, 0.9007, 0.9793], ["O", 0.8639, 0.7686, 0.7049], ["O", 0.336, 0.2029, 0.8584], ["O", 0.7368, 0.8602, 0.7811], ["O", 0.3756, 0.83, 0.6896], ["Al", 0.3615, 0.48, 0.7337], ["O", 0.3743, 0.2373, 0.643], ["O", 0.4525, 0.9042, 0.8913], ["O", 0.099, 0.7413, 0.8724], ["Mg", 0.1312, 0.3254, 0.9207], ["O", 0.8975, 0.1002, 0.555], ["Mg", 0.1289, 0.603, 0.9132], ["Al", 0.9663, 0.6933, 0.8466], ["Mg", 0.1707, 0.8185, 0.813], ["O", 0.1305, 0.6837, 0.6936], ["O", 0.7021, 0.4422, 0.8811], ["Al", 0.4571, 0.2217, 0.8957], ["Al", 0.5746, 0.3932, 0.5462], ["O", 0.1938, 0.9391, 0.6524], ["O", 0.1008, 0.4802, 0.4987], ["O", 0.0222, 0.444, 0.8967], ["O", 0.8931, 0.0297, 0.8325], ["Al", 0.5007, 0.9251, 0.6832], ["O", 0.1249, 0.7266, 0.4844], ["Al", 0.8461, 0.371, 0.5234], ["Al", 0.5815, 0.148, 0.8197], ["O", 0.0314, 0.0118, 0.485], ["O", 0.488, 0.0285, 0.5005], ["O", 0.0856, 0.6419, 0.9734], ["Mg", 0.5923, 0.8512, 0.598], ["Al", 0.1659, 0.6164, 0.5205], ["Al", 0.8662, 0.431, 0.7552], ["O", 0.1487, 0.1347, 0.7949], ["Mg", 0.4683, 0.3927, 0.6449], ["Mg", 0.3583, 0.4089, 0.5278], ["O", 0.8524, 0.5124, 0.4979], ["O", 0.4373, 0.1267, 0.9405], ["O", 0.1138, 0.1903, 0.6146], ["Al", 0.9687, 0.6896, 0.5901], ["O", 0.4954, 0.5656, 0.9368], ["Al", 0.9808, 0.141, 0.5102], ["Mg", 0.4755, 0.2133, 0.6969], ["O", 0.5959, 0.8047, 0.9496], ["Al", 0.8774, 0.9205, 0.7937], ["O", 0.656, 0.0834, 0.5782], ["O", 0.0964, 0.2191, 0.9666], ["Al", 0.7103, 0.3517, 0.8352], ["Mg", 0.011, 0.7106, 0.7438], ["Mg", 0.612, 0.4673, 0.7487], ["Al", 0.9509, 0.4424, 0.6206], ["Al", 0.2583, 0.5683, 0.5942], ["Mg", 0.0011, 0.3787, 0.8358], ["Al", 0.5952, 0.4496, 0.9245], ["O", 0.908, 0.7275, 0.54], ["O", 0.0873, 0.4452, 0.6487], ["O", 0.2734, 0.7252, 0.6211], ["O", 0.8985, 0.0492, 0.637], ["O", 0.6569, 0.1386, 0.4649], ["Al", 0.7953, 0.0213, 0.591], ["Mg", 0.5222, 0.1467, 0.6131], ["Al", 0.7803, 0.647, 0.5221], ["O", 0.5971, 0.1582, 0.8758], ["Mg", 0.2277, 0.8433, 0.905], ["O", 0.3614, 0.8331, 0.4767], ["Al", 0.7241, 0.7759, 0.7339], ["O", 0.1056, 0.615, 0.5733], ["Mg", 0.2823, 0.9934, 0.7045], ["O", 0.2105, 0.4271, 0.724], ["O", 0.1688, 0.9585, 0.947], ["O", 0.6067, 0.254, 0.6554], ["Al", 0.1053, 0.5225, 0.6971], ["O", 0.7635, 0.8717, 0.6047], ["O", 0.6935, 0.1246, 0.7816], ["O", 0.8749, 0.1091, 0.9207], ["O", 0.2367, 0.4644, 0.9415], ["O", 0.1863, 0.9031, 0.7529], ["O", 0.5659, 0.3087, 0.8145], ["O", 0.0092, 0.5547, 0.8223], ["O", 0.8769, 0.3733, 0.9762], ["O", 0.4912, 0.0202, 0.8086], ["O", 0.9588, 0.534, 0.7242], ["Mg", 0.7578, 0.7238, 0.937], ["O", 0.8776, 0.8613, 0.4555], ["Al", 0.3586, 0.5288, 0.9111], ["O", 0.4885, 0.9698, 0.6302], ["O", 0.9435, 0.0142, 0.7534], ["O", 0.9732, 0.7937, 0.8011], ["Al", 0.3929, 0.6727, 0.6607], ["O", 0.834, 0.6785, 0.8777], ["O", 0.9588, 0.3776, 0.5657], ["Al", 0.7262, 0.349, 0.6667], ["O", 0.7547, 0.3761, 0.7209], ["O", 0.4247, 0.5082, 0.7858], ["Al", 0.403, 0.9221, 0.8382], ["Mg", 0.8692, 0.8757, 0.6542], ["O", 0.4552, 0.0487, 0.7155], ["O", 0.61, 0.3009, 0.9481], ["O", 0.6766, 0.6264, 0.5627], ["Mg", 0.86, 0.4588, 0.9194], ["Al", 0.6181, 0.5806, 0.6119], ["O", 0.2275, 0.3988, 0.5731], ["O", 0.2447, 0.9587, 0.8496], ["O", 0.4725, 0.3834, 0.7141], ["O", 0.3815, 0.6211, 0.7134], ["O", 0.3077, 0.6878, 0.9166], ["Al", 0.2059, 0.1174, 0.8459], ["O", 0.3389, 0.5193, 0.6395]]}, "definitions": "The barrier for holes is the channel's valence edge less the insulator's, and that for electrons is the insulator's conduction edge less the channel's. By our own rule, the glass's valence edge passes over one filled level for every 20 anions, which in oxides usually puts it 0.2 to 0.7 eV under the highest, and with nitrogen can put it further. Its conduction edge passes over up to as many empty levels that are spread over fewer than ten atoms.", "run_times": ["r²SCAN and HSE06 on the channel's crystal in our DFT code (8 atoms): 49 s on 16 vCPUs (AMD EPYC).", "melt, quench and vibrations of the glass with PET-MAD, 6 runs (126 atoms): 1,269 to 2,663 s each on 4 vCPUs (AMD EPYC, Intel Xeon).", "r²SCAN relaxation of the glass in our DFT code, 6 runs (126 atoms): 90 to 244 s each on 16 vCPUs (AMD EPYC, Intel Xeon).", "levels of the glass in our DFT code, once with HSE06 and twice with dielectric-dependent PBE0, 6 runs (126 atoms): 185 to 324 s each on 16 vCPUs (AMD EPYC).", "melt and quench of the insulator on the channel with PET-MAD, 10 runs (253 atoms): 634 to 1,503 s each on 16 vCPUs (AMD EPYC, Intel Xeon).", "r²SCAN relaxation of the stack in our DFT code, 10 runs (253 atoms): 143 to 436 s each on 16 vCPUs (AMD EPYC, Intel Xeon)."]}